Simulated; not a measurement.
{"formula": "FeNi4Cu", "space_group": "Pmmm", "property": "orbital make-up of the electronic states", "method": {"name": "r²SCAN, with Löwdin's projections of the states", "program": "our DFT code", "known_error": "In our tests on 61 crystals, our DFT code and VASP agreed within 0.05 eV on a centre and 1 point on a share nine times in ten, but another choice of orbitals often changes a share by 10 to 60% of itself, and typically moves a centre by 0.1 eV, or by 0.3 for an early metal's d and 0.7 for a metal's p."}, "notes": ["Our DFT code projects the states on free atoms' orbitals, made orthogonal by Löwdin's method, and our own script averages over energy, so counts and shares are approximate.", "A shell's centre is the mean energy of the middle 80% of its filled states, over all its element's atoms, and its marks are the means around their 10% and 90% points. Its count includes its share of the bonds, so a formally empty shell has one too.", "Energies are from the Fermi level, and states are counted down to −12 eV. A shell may have gaps between its marks, so its centre is a mean and needn't be a level. Weight in a distant band can pull a mark far out, and the centre too.", "Densities of states are of both spins, and are converged to about 5%, except beside narrow peaks and in dips. Those at the Fermi level are averaged over about 0.1 eV, so beside a steep edge they take in its tail.", "The rest of the states lies in shells that aren't named, such as most elements' outer s, or in no orbital, as between the atoms. Most metals' empty p shells aren't projected on, so their neighbours' counts and shares take in part of that weight.", "The remaining notes are on the crystal's structure and ground state.", "r²SCAN puts the magnetic metals Cr, Fe and Co too low in energy beside many of their compounds, so one that has been made can seem unstable, most of all where that element is among its competing phases.", "r²SCAN can give a metal moments that are too large, or that the real one lacks, and can choose the wrong order."], "caution": "The crystal's structure or ground state is in some doubt; see the notes after the results.", "values": {"filled_shells": {"Fe 3d": {"electrons_per_atom": 6.6, "centre_eV": -3.32, "lower_mark_eV": -5.2, "upper_mark_eV": -1.1}, "Ni 3d": {"electrons_per_atom": 8.8, "centre_eV": -2.12, "lower_mark_eV": -4.2, "upper_mark_eV": -0.6}, "Cu 3d": {"electrons_per_atom": 9.7, "centre_eV": -3.18, "lower_mark_eV": -4.6, "upper_mark_eV": -1.5}}, "states_at_the_fermi_level_per_eV_per_atom": 1.16, "mean_states_per_eV_per_atom_in_ranges_from_the_fermi_level": {"−1.5 to 0 eV": 1.7, "−0.3 to 0 eV": 1.15, "0 to 0.3 eV": 0.88, "0 to 1.5 eV": 0.67}, "shares_at_the_fermi_level_percent": {"Ni 3d": 78, "Fe 3d": 8, "Cu 3d": 4, "the rest": 10}, "states_at_the_fermi_level_per_eV_per_atom_of_its_element": {"Fe 3d": 0.55, "Ni 3d": 1.36, "Cu 3d": 0.3}}, "structure": {"cell": {"a": 2.492, "b": 3.5, "c": 7.482}, "sites": [["Fe", "1a", 0, 0, 0], ["Ni", "2q", 0, 0, 0.3325], ["Ni", "2t", 0.5, 0.5, 0.1679], ["Cu", "1h", 0.5, 0.5, 0.5]], "relaxed_in": "r²SCAN", "starting_structure": "a calculated one from the Alexandria database"}, "ground_state": {"method": "r²SCAN", "program": "our DFT code", "energy_above_hull_meV_per_atom": 87, "magnetic_order": "ferromagnetic", "kind_of_order_is_decided_in_this_method": false}, "notes_on_the_results": {"notes": ["Within 1.5 eV of the Fermi level the density of states, per eV and atom and averaged over about 0.1 eV, is highest (2.76) at −1.15 eV. Within 1.5 eV of the Fermi level it is lowest (0.55) at +0.55 eV.", "The remaining notes are on the crystal's structure and ground state.", "The magnetic order is undecided, since the lowest states are too close to rank with confidence."]}, "run_times": {"this_property": ["Our DFT code, r²SCAN single point with density of states (6 atoms, 700 k-points, 4,446-point k-mesh for the density of states, spin-polarised): 52 s on 16 vCPUs (Intel Xeon)."]}}